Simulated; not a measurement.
{"formula": "Cu2HgIn2S5", "space_group": "Cm", "property": "point defect", "of": {"defect": "Fe on Cu's site", "site": ["Cu", "2a", 0, 0, 0]}, "method": {"name": "r²SCAN supercell at one k-point, searched from several starting structures in PBEsol, corrected for its size, and set against HSE06's band edges", "program": "VASP 6.6.1, with our DFT code for the band edges and the permittivity, and pydefect 0.10.1 for the correction", "known_error": "Twenty-nine levels of Ti to Cu, nearly all in tetrahedral semiconductors, were 0.2 eV from measured ones on average, but both in gaps of over 3.5 eV were 0.8 too high; formation energies were 0.5 eV off for Schottky and Frenkel pairs, nearly all in halides, and a like calculation of neutral oxygen vacancies was 0.8 eV off; those tests had no host whose gap r²SCAN closes."}, "notes": ["Charges from +3 to −1 were calculated, in a supercell of 50 atoms whose images lie 9.7 Å apart. There, at one mean-value k-point, away from Γ, VASP relaxed 27 defect structures with PBEsol, and then, with r²SCAN, the best at each charge that the defect held. A relaxation stops, often at its first step in the second functional, once it is predicted to gain under 4 meV more in the first or 8 meV in the second, and that gain is counted. One that runs out of steps may have up to 50 meV left. The size correction (after Kumagai and Oba) uses a static permittivity of 13.9 to 15.8 by axis, from our DFT code's perturbation theory with r²SCAN. That functional gives this crystal next to no gap, so the permittivity is a rough one, from a coarse k-mesh that avoids the points of high symmetry. Of two sites it is on the one that is lowest at a charge of +1, by 0.26 eV in PBEsol. Its other charges were started only there, and on another site its levels may differ.", "The remaining notes are on the crystal's structure and ground state.", "r²SCAN puts Cu's and Ag's filled d levels too high, so such a compound's gap is typically 0.6 to 1.1 eV too narrow, and can close."], "caution": "Some of these results are doubtful; see the notes after them.", "values": {"host_band_gap_eV": 0.74, "stable_charges": [2, 1, 0], "further_charges_may_be_stable": true, "transition_levels": [{"charges": "+2/+1", "above_valence_band_eV": 0.04, "below_conduction_band_eV": 0.71}, {"charges": "+1/0", "above_valence_band_eV": null, "below_conduction_band_eV": null}], "formation_energy_with_fermi_level_at_valence_band_top_eV": {"+2": 0.05, "+1": 0.09, "0": null}, "formation_energy_with_fermi_level_in_mid_gap_eV": 0.46, "growth_for_these_energies": {"favours_the_defect": "most", "chemical_potentials_from_elements_at_0_K_eV": {"Fe": -0.89, "Cu": -0.31}, "in_equilibrium_with": ["the phases into which the crystal would decompose, in its place", "elemental Hg", "solid HgS from the Materials Project", "solid CuInS₂ from the Materials Project", "solid CuFeS₂ from the Materials Project", "solid HgIn₂S₄ from the Materials Project"]}, "unpaired_electrons": {"+2": 5, "+1": 4}}, "structure": {"cell": {"a": 20.693, "b": 3.966, "c": 5.594, "beta": 105.4}, "sites": [["Cu", "2a", 0, 0, 0], ["Cu", "2a", 0.1904, 0, 0.1943], ["Hg", "2a", 0.4031, 0, 0.4162], ["In", "2a", 0.5949, 0, 0.6054], ["In", "2a", 0.7924, 0, 0.8068], ["S", "2a", 0.0946, 0, 0.3321], ["S", "2a", 0.2857, 0, 0.526], ["S", "2a", 0.4997, 0, 0.7936], ["S", "2a", 0.6939, 0, 0.9818], ["S", "2a", 0.9012, 0, 0.1216]], "relaxed_in": "r²SCAN", "starting_structure": "a calculated one, made by putting other elements into a structure from the Materials Project or the Crystallography Open Database and relaxing it with the learned potential PET-OMat"}, "ground_state": {"method": "r²SCAN", "program": "our DFT code", "energy_above_hull_meV_per_atom": 13, "magnetic_order": "none"}, "notes_on_the_results": {"notes": ["Aligned by the mean electrostatic potential, HSE06's valence-band top lies 0.61 eV below r²SCAN's, and its conduction-band bottom 0.13 eV above r²SCAN's, whose gap is 0.00 eV with the supercell's settings. Since its bands meet or nearly do, r²SCAN's edges needn't be the same states as HSE06's, so whatever rests on them is rough. Spin–orbit coupling is left out, and may narrow that gap by up to a few tenths of an eV. Unless it is said below, a deep level stays put while those edges move, so its depth changes by that edge's shift.", "The level (+1/0) isn't given: a further electron may well be held like the one before it, but this method can't show how deeply. It isn't known whether the defect can turn negative.", "At a charge of +1, with four unpaired electrons and 91% of the atoms' spin on one Fe, it has 4 S at 2.32 to 2.35 Å, where Cu had 4 S at 2.29 to 2.32 Å. At a charge of +2, with five unpaired electrons and 80% of the atoms' spin on one Fe, it has 4 S at 2.30 to 2.35 Å, where Cu had 4 S at 2.29 to 2.32 Å.", "These energies put the crystal 13 meV per atom above its competing phases of other formulas, which is within the functional's error, so it is taken as level with them, which narrows the chemical potentials' range or fixes them.", "Where Fe has a partly filled d or f shell, its levels are less sure, since r²SCAN misplaces such a shell. That near the valence-band top, and at so high a charge, (+2/+1) may not lie in the gap at all, given the error of the correction for the cell's size.", "These further numbers aren't settled. By r²SCAN's own states, at +3, +2, +1, 0 and −1, (+1/0) lies 0.32 eV inside the conduction band.", "These numbers aren't settled, and are only for information. With the Fermi level at the valence-band top, the formation energy came out at 0.83 eV or less at a charge of 0. A bound isn't a run's energy, but that of the next charge with a weakly bound carrier added.", "With the Fermi level at the valence-band top, the formation energy is 1.81 eV at a charge of +3. By these runs that charge is never stable, and in a larger cell the defect may not keep it.", "The level (+2/+1) lies inside r²SCAN's own valence band, and would leave the gap if it moved with that edge to HSE06's. Only the nearest neighbours are listed, so longer bonds may be left out."]}, "run_times": {"this_property": ["Our DFT code, r²SCAN single point (10 atoms, 40 k-points): 10 s on 4 vCPUs (AMD EPYC).", "Our DFT code, HSE06 single point with band energies, 2 runs (10 atoms, 100 k-points): 4.4 min (bands at 1 k-point) and 7.2 min (bands at 5 k-points) on 16 vCPUs (AMD EPYC).", "Our DFT code, HSE06 single point (10 atoms, 100 k-points): 3.1 min on 16 vCPUs (AMD EPYC).", "Our DFT code, r²SCAN single point with band energies (10 atoms, 100 k-points, bands at 4 k-points): 22 s on 4 vCPUs (AMD EPYC).", "Our DFT code, r²SCAN DFPT permittivity and Born charges with their ground state (10 atoms, 48 k-points): 2.5 min on 16 vCPUs (AMD EPYC).", "Our DFT code, r²SCAN DFPT Γ-point phonons with their ground state (10 atoms, 48 k-points): 17 min on 16 vCPUs (AMD EPYC).", "pydefect, finite-size charge corrections, 28 runs: 2 to 3 s each on 4 vCPUs, summing to 61 s.", "Its runs, timed or not, include those on the perfect crystal, and any on an element, but not those behind its hull of competing phases."]}}